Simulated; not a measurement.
{"formula": "C6H18Cl2N6Pt", "space_group": "P2_1/c", "property": "effective masses", "method": {"name": "r²SCAN+rVV10 without spin–orbit coupling or phonons, as the bare bands' conductivity masses, averaged over each edge's carriers at 300 K", "program": "The DFT code and BoltzTraP2 26.3.1"}, "notes": ["A carrier's mass is the harmonic mean over directions.", "The distance to the next band is the least at one k-point, among the states within 0.1 eV of the edge.", "Spin–orbit coupling on its heavy atoms can change the masses markedly.", "Values are capped at 50 mₑ. A heavier mass is only rough, and the interpolation's noise can make it far too light.", "Coordinates of k are in the reciprocal axes of the conventional cell.", "The remaining notes are on the crystal's structure and ground state.", "In a crystal of molecules, the gap in r²SCAN+rVV10 was typically 35 to 45% narrower than by G₀W₀ in our tests."], "caution": "Some of these results are doubtful; see the notes after them.", "structure": {"cell": {"a": 8.263, "b": 5.868, "c": 12.956, "beta": 105.84}, "sites": [["Pt", "2a", 0, 0, 0], ["C", "4e", 0.1918, 0.1512, 0.2201], ["C", "4e", 0.3347, 0.2357, 0.4065], ["C", "4e", 0.3989, 0.0427, 0.7579], ["N", "4e", 0.1172, 0.5246, 0.7575], ["N", "4e", 0.15, 0.1944, 0.1165], ["N", "4e", 0.3042, 0.2214, 0.7925], ["H", "4e", 0.0459, 0.6279, 0.7006], ["H", "4e", 0.1653, 0.5919, 0.8316], ["H", "4e", 0.1817, 0.1484, 0.596], ["H", "4e", 0.2162, 0.2137, 0.4272], ["H", "4e", 0.3271, 0.6156, 0.2391], ["H", "4e", 0.3975, 0.1171, 0.9505], ["H", "4e", 0.4132, 0.0846, 0.4319], ["H", "4e", 0.4346, 0.0957, 0.6863], ["H", "4e", 0.5135, 0.0128, 0.822], ["Cl", "4e", 0.2154, 0.7432, 0.0126]], "relaxed_in": "r²SCAN+rVV10", "starting_structure": "a measured one from the Crystallography Open Database"}, "values": {"electron_mass_mₑ": 14, "electron_masses_by_direction_mₑ": {"along b": 11, "at 6° from the normal to the bc plane": 12, "at 6° from c": 22}, "electron_density_of_states_mass_mₑ": 14, "effective_density_of_conduction_states_at_300_K_per_cm3": 1.3e+21, "conduction_bottom_at": "Γ", "distance_to_the_next_conduction_band_eV": 0.0, "hole_mass_mₑ": 12, "hole_masses_by_direction_mₑ": {"at 7° from [101]": 4.6, "at 19° from [10−1]": "over 50", "along b": "over 50"}, "hole_density_of_states_mass_mₑ": 12, "effective_density_of_valence_states_at_300_K_per_cm3": 1e+21, "valence_top_at": "zone-boundary point k = (0.5, 0, 0)", "distance_to_the_next_valence_band_eV": 0.0}, "ground_state": {"method": "r²SCAN+rVV10", "program": "dft", "energy_above_hull_meV_per_atom": 145, "magnetic_order": "none"}, "notes_on_the_results": {"notes": ["Holes, whose edge lies at the zone-boundary point k = (0.5, 0, 0): 4.59 mₑ at 7° from [101], 54 at 19° from [10−1] and 63 along b, with a harmonic mean of 11.9. Their density-of-states mass, with all bands and valleys, is 11.8 mₑ. At the edge's own wavevector, the next band lies 0.09 eV lower. Among the states within 0.1 eV of the edge, that vertical distance falls to zero.", "A check of the slopes at some points suggests that the interpolation makes the holes about 9% too heavy."], "on_the_method": {"known_error": "We have no test on crystals of molecules or on bands as narrow as its electrons' and holes', whose masses depend strongly on the functional, and whose real carriers often hop as small polarons."}}, "run_times": {"this_property": ["r²SCAN+rVV10 single point with band energies, 5 runs (66 atoms, 18 k-points): from 16 s (bands at 33 k-points) to 86 s (bands at 320 k-points) on 16 vCPUs (Intel Xeon), summing to 4.6 min.", "BoltzTraP2, band interpolation and Boltzmann transport (66 atoms, 6 bands, 308 irreducible k-points): 5 s on 4 vCPUs (AMD EPYC).", "Together these used 74 vCPU-minutes."]}}